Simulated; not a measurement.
{"formula": "Mo3Sb7", "space_group": "Im-3m", "property": "shifts of the vibrations at Γ with pressure", "method": {"name": "harmonic modes at Γ, from force constants by perturbation theory in r²SCAN, in cells with 2% less and more volume, with the shape and atoms relaxed", "program": "The DFT code, with our own scripts for the modes and their slopes", "known_error": "In our only test on a metal, Sb, the slope was nearly twice the measured one, while in 14 insulators without moments, half of 62 measured slopes, all under 10 cm⁻¹ per GPa, were met within 0.4."}, "notes": ["A Grüneisen parameter is −d ln ν/d ln V, and a slope is that times the frequency over the bulk modulus, both at zero pressure and 0 K.", "In our tests, two codes' Grüneisen parameters differed by up to 0.15 for lines above 170 cm⁻¹, and mostly by up to 0.4 for those from 90 to 150, and none under 90 was compared. For a line near 90 cm⁻¹ that pressure softens fast, they were −5.9 and −4.4.", "In our tests on 20 non-magnetic metals in r²SCAN, 1.5 times the k-points along each axis changed the highest line's Grüneisen parameter by 3% or less in 18, and by 10 and 14% in the other two.", "The k-points can move a metal's low modes far: in our tests a denser mesh raised one by half in one metal, and made a large imaginary one real in another.", "The values leave out spin–orbit coupling."], "caution": "Some of these results are doubtful; see the notes after them.", "values": {"highest_mode_slope_cm-1_per_GPa": 4.2, "highest_mode_gruneisen_parameter": 2.03, "least_gruneisen_parameter_of_modes_from_50_cm-1": -0.1, "modes": [{"frequency_cm-1": 65, "symmetry": "Eg", "allowed_in": "Raman", "gruneisen_parameter": 2.8, "slope_cm-1_per_GPa": 1.6, "kinetic_energy_and_motion": "Sb 76%, Mo 24%; stretches Sb–Sb"}, {"frequency_cm-1": 65, "symmetry": "A2u", "allowed_in": "neither Raman nor infrared", "gruneisen_parameter": -0.1, "slope_cm-1_per_GPa": 0.0, "kinetic_energy_and_motion": "Sb 100%"}, {"frequency_cm-1": 84, "symmetry": "T1g", "allowed_in": "neither Raman nor infrared", "gruneisen_parameter": 0.8, "slope_cm-1_per_GPa": 0.6, "kinetic_energy_and_motion": "Sb 83%, Mo 17%"}, {"frequency_cm-1": 90, "symmetry": "T2u", "allowed_in": "neither Raman nor infrared", "gruneisen_parameter": 1.5, "slope_cm-1_per_GPa": 1.2, "kinetic_energy_and_motion": "Sb 99%"}, {"frequency_cm-1": 97, "symmetry": "T1g", "allowed_in": "neither Raman nor infrared", "gruneisen_parameter": 1.5, "slope_cm-1_per_GPa": 1.2, "kinetic_energy_and_motion": "Sb 100%"}, {"frequency_cm-1": 101, "symmetry": "T2g", "allowed_in": "Raman", "gruneisen_parameter": 1.9, "slope_cm-1_per_GPa": 1.6, "kinetic_energy_and_motion": "Sb 100%; stretches Sb–Sb"}, {"frequency_cm-1": 107, "symmetry": "T2g", "allowed_in": "Raman", "gruneisen_parameter": 3.2, "slope_cm-1_per_GPa": 3.0, "kinetic_energy_and_motion": "Sb 98%; stretches Sb–Sb"}, {"frequency_cm-1": 107, "symmetry": "T1u", "allowed_in": "infrared", "gruneisen_parameter": 0.7, "slope_cm-1_per_GPa": 0.6, "kinetic_energy_and_motion": "Sb 92%; stretches Sb–Sb"}, {"frequency_cm-1": 113, "symmetry": "Eu", "allowed_in": "neither Raman nor infrared", "gruneisen_parameter": 1.8, "slope_cm-1_per_GPa": 1.7, "kinetic_energy_and_motion": "Sb 100%"}, {"frequency_cm-1": 120, "symmetry": "A2g", "allowed_in": "neither Raman nor infrared", "gruneisen_parameter": 3.3, "slope_cm-1_per_GPa": 3.4, "kinetic_energy_and_motion": "Sb 100%; stretches Mo–Sb"}, {"frequency_cm-1": 126, "symmetry": "T1u", "allowed_in": "infrared", "gruneisen_parameter": 2.1, "slope_cm-1_per_GPa": 2.3, "kinetic_energy_and_motion": "Sb 92%"}, {"frequency_cm-1": 137, "symmetry": "T2g", "allowed_in": "Raman", "gruneisen_parameter": 1.3, "slope_cm-1_per_GPa": 1.6, "kinetic_energy_and_motion": "Sb 98%; stretches Sb–Sb"}, {"frequency_cm-1": 148, "symmetry": "T1u", "allowed_in": "infrared", "gruneisen_parameter": 1.0, "slope_cm-1_per_GPa": 1.3, "kinetic_energy_and_motion": "Sb 90%; stretches Sb–Sb"}, {"frequency_cm-1": 150, "symmetry": "T2u", "allowed_in": "neither Raman nor infrared", "gruneisen_parameter": 1.2, "slope_cm-1_per_GPa": 1.5, "kinetic_energy_and_motion": "Sb 87%; stretches Sb–Sb"}, {"frequency_cm-1": 162, "symmetry": "Eg", "allowed_in": "Raman", "gruneisen_parameter": 1.6, "slope_cm-1_per_GPa": 2.3, "kinetic_energy_and_motion": "Sb 98%; stretches Sb–Sb and Mo–Sb"}, {"frequency_cm-1": 168, "symmetry": "A1g", "allowed_in": "Raman", "gruneisen_parameter": 1.6, "slope_cm-1_per_GPa": 2.3, "kinetic_energy_and_motion": "Sb 99%; stretches Sb–Sb"}, {"frequency_cm-1": 188, "symmetry": "T1u", "allowed_in": "infrared", "gruneisen_parameter": 2.08, "slope_cm-1_per_GPa": 3.4, "kinetic_energy_and_motion": "Mo 85%; stretches Mo–Sb"}, {"frequency_cm-1": 210, "symmetry": "T1g", "allowed_in": "neither Raman nor infrared", "gruneisen_parameter": 1.7, "slope_cm-1_per_GPa": 3.1, "kinetic_energy_and_motion": "Mo 83%, Sb 17%; stretches Mo–Sb"}, {"frequency_cm-1": 215, "symmetry": "T2u", "allowed_in": "neither Raman nor infrared", "gruneisen_parameter": 1.86, "slope_cm-1_per_GPa": 3.5, "kinetic_energy_and_motion": "Mo 86%; stretches Mo–Sb"}, {"frequency_cm-1": 219, "symmetry": "T1u", "allowed_in": "infrared", "gruneisen_parameter": 1.99, "slope_cm-1_per_GPa": 3.8, "kinetic_energy_and_motion": "Mo 64%, Sb 36%; stretches Mo–Sb"}, {"frequency_cm-1": 219, "symmetry": "T2g", "allowed_in": "Raman", "gruneisen_parameter": 1.65, "slope_cm-1_per_GPa": 3.1, "kinetic_energy_and_motion": "Mo 96%; stretches Mo–Sb"}, {"frequency_cm-1": 234, "symmetry": "A1g", "allowed_in": "Raman", "gruneisen_parameter": 1.46, "slope_cm-1_per_GPa": 3.0, "kinetic_energy_and_motion": "Mo 99%; stretches Mo–Sb"}, {"frequency_cm-1": 239, "symmetry": "Eg", "allowed_in": "Raman", "gruneisen_parameter": 2.03, "slope_cm-1_per_GPa": 4.2, "kinetic_energy_and_motion": "Mo 75%, Sb 25%; stretches Mo–Sb"}], "bulk_modulus_GPa": 115}, "measured": ["Measured: bulk modulus 117 GPa (300 K, resonant ultrasound spectroscopy).", "Measured: bulk modulus 112 GPa (cubic, single crystal, 300 K, inelastic x-ray scattering group velocities)."], "structure": {"cell": {"a": 9.62}, "sites": [["Mo", "12e", 0.342, 0, 0], ["Sb", "12d", 0.25, 0, 0.5], ["Sb", "16f", 0.1607, 0.1607, 0.1607]], "relaxed_in": "r²SCAN", "starting_structure": "a calculated one from the Materials Project"}, "ground_state": {"method": "r²SCAN", "program": "dft", "energy_above_hull_meV_per_atom": 1, "magnetic_order": "none"}, "notes_on_the_results": {"notes": ["If it's really a metal, free electrons largely hide the infrared lines.", "A separate calculation of its harmonic spectrum, by frozen waves, found no imaginary mode at its own wavevectors."]}, "run_times": {"this_property": ["r²SCAN relaxation in a fixed cell, 3 runs (20 atoms, 6×6×6 k-mesh, 4 steps): 18 to 28 s each on 16 vCPUs (AMD EPYC), summing to 66 s.", "r²SCAN DFPT Γ-point phonons with their ground state, 3 runs (20 atoms, 6×6×6 k-mesh): 29 to 39 min each on 16 vCPUs, summing to 99 min.", "Together these used 27 vCPU-hours."]}}